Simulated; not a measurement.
{"molecule": "Mo(NtBu)Cl2", "what": "How (tert-butylimido)dichloromolybdenum ionises, takes up an electron and breaks into ions, in the gas", "formula": "C4H9Cl2MoN", "ligands": {"NtBu": "tert-butylimido"}, "about": "Each species is calculated as one molecule in vacuum, in its lowest form found. Molecules are chosen to fill series, and some have never been made.", "series": ["The ions of M(NtBu)Cl2, in the gas", "The ions of MoCl2X (X doubly bound), in the gas", "The ions of Mo(NtBu)X2, in the gas", "The ions of Mo(NtBu)ₙCl2, in the gas", "The ions of Mo(NtBu)Clₙ, in the gas", "Ions by the loss of NtBu from M(NtBu)Cl2, in the gas", "Ions by the loss of X from MoCl2X (X doubly bound), in the gas", "Ions by the loss of NtBu from Mo(NtBu)X2, in the gas", "Ions by the loss of NtBu from Mo(NtBu)Clₙ, in the gas", "Ions by the loss of Cl from M(NtBu)Cl2, in the gas", "Ions by the loss of Cl from MoCl2X (X doubly bound), in the gas", "Ions by the loss of X from Mo(NtBu)X2, in the gas", "Ions by the loss of Cl from Mo(NtBu)ₙCl2, in the gas"], "method": {"program": "PySCF 2.15.1, with density fitting. Our own code converges most of its orbitals, by direct minimisation, moves the atoms, and does some of its sums in a faster order.", "structures": "Relaxed in ωB97X-D3(BJ) and def2-TZVP (def2-SVP on C and H past 12 atoms), with core potentials beyond Kr, and with diffuse s and p functions for an anion. Differences of its forces gave the harmonic vibrations. Hirshfeld's charges and spins rest on spherical, spin-restricted Hartree–Fock atoms in their ground configurations, with fractional fillings.", "search": "A neutral's shapes, conformers and spins were searched with the learned potential OrbMol-v2, and then with DFT. Each ion was relaxed in its likely spins, first in def2-SVP, from the neutral's structure, from forms that the potential proposed and, with up to 8 atoms, from stretched and bent ones. It's the lowest form that any start reached, even if its bonds changed. Other isomers weren't searched for, and may lie lower.", "energies": "Differences of single points on those structures, with all electrons and scalar relativity (X2C), in x2c-TZVPPall with diffuse s, p and d functions (on H, x2c-TZVPall with a diffuse s). Each electronic state is the lowest found in ωB97X-D3(BJ), and the other methods start from it. Open shells are unrestricted, and so is a singlet where that was found to lower it. The main method is ωB97M-V, whose VV10 term is added after convergence, and B2GP-PLYP is a double hybrid. Each species has the spin that is lowest in ωB97M-V, unless all three other functionals put another lower. PBE0, and r²SCAN more so, tend to spread a hole or an extra electron too widely, which makes such ions too stable. An anion counts only if it holds its electron, in ωB97M-V and at its own structure, since the energy of one that doesn't depends on the basis.", "shared_terms": "Every method's value includes the same spin–orbit shift, from two-component X2C with Boettger's screening, in a split-valence basis, with 30% exact and 70% non-collinear Slater exchange, whose spin part is scaled where a transition metal's spin would otherwise change. In tests that scaling itself lowered a state by up to 0.14 eV (2% of an ionisation energy), and which states had it isn't recorded. The shift can also miss much of a degenerate level's lowering, which matters most in small radicals of heavy metals. Adiabatic values and thresholds are for 0 K, with the same unscaled zero-point energies. Vertical ones have none. An affinity is positive where the anion lies below the neutral.", "neutrals_whose_search_was_refined_in_PBE0-D3(BJ)_in_dft": ["MoCl2"]}, "checks_against_measurements": ["On 24 measured vertical ionisation energies of transition metals' compounds (d⁰ and d¹⁰ halides and oxides, metallocenes and two carbonyls), ωB97M-V is off by a mean of 0.22 eV (2.3%), which passes the limit of 5% that was set beforehand, as do its trends. It had no case like this one, so this counts as unchecked.", "On 23 measured adiabatic ionisation energies of transition metals' compounds (small oxides, carbonyls, Cp compounds and three monofluorides), ωB97M-V is off by a mean of 0.22 eV (2.9%), which passes the limit of 5% that was set beforehand, as do its trends. It had no case like this one, so this counts as unchecked.", "On 36 measured adiabatic electron affinities of transition metals' compounds (mostly oxides and carbonyls, with only two halides), ωB97M-V is off by a mean of 0.20 eV (9.8%), which passes the limit of 12% that was set beforehand, as do its trends. It had no case like this one, so this counts as unchecked.", "On 14 measured vertical detachment energies (two thirds of them of metal halides' closed-shell anions), ωB97M-V is off by a mean of 0.13 eV (2.7%), but that is too few to judge. It gave no value for 1 more. Its mean signed error is -2.0%, and its largest is 0.22 eV. Its differences between related molecules are 17% off, and 5 of the 5 that are clearly not zero have the right sign. The other methods' mean errors are PBE0-D3(BJ) 11.1% on 14, r²SCAN-D4 15.0% on 14, B2GP-PLYP-D3(BJ) 5.4% on 14, CCSD(T) 1.2% on 14.", "On 16 measured thresholds of dissociative ionisation (of halomethanes, three hydrides and three carbonyls), ωB97M-V is off by a mean of 0.25 eV (2.1%), which passes the limit of 3% that was set beforehand, as do its trends. It had no case like this one, so this counts as unchecked.", "Vertical affinities and the other thresholds have no check of their own."], "check_of_the_search": "120 of these molecules, of up to 25 atoms, were drawn at random and calculated again from other starts, with twice the search. Of 63 main-group ones, 59 kept their ionisation energies and adiabatic affinity within 0.05 eV (about 0.5% of an ionisation energy), and in 1 a value changed by over 0.2 eV or only one search found the ion. Of 57 with a transition metal, 54 kept their ionisation energies and adiabatic affinity within 0.05 eV (about 0.5% of an ionisation energy), and in none a value changed by over 0.2 eV or only one search found the ion.", "check_in_a_second_code": "Psi4 1.11 repeated ωB97M-V's single points for 56 small molecules drawn at random, from its own first guess and with no search for the electronic state. Of 99 adiabatic ionisation energies and affinities, 88 agree within 0.02 eV (about 0.2% of an ionisation energy, or 1% of an affinity), and 9 differ by over 0.1 eV. In 8 of those Psi4's total energies are the higher, as they would be if it stopped in a higher state. The median difference is 0.3 meV. ", "doubts": ["Some of these results are doubtful; see the notes after them."], "ionisation": {"vertical_ionisation_energy": {"eV": {"ωB97M-V": 8.3, "PBE0-D3(BJ)": 8.15, "r²SCAN-D4": 7.9, "B2GP-PLYP-D3(BJ)": 8.1}, "agreement": "They agree on its sign, and span 0.40 eV (5% of ωB97M-V's).", "of_which_eV": {"spin–orbit": 0.0}}, "adiabatic_ionisation_energy": {"eV": {"ωB97M-V": 7.97, "PBE0-D3(BJ)": 7.83, "r²SCAN-D4": 7.63, "B2GP-PLYP-D3(BJ)": 7.7}, "agreement": "They agree on its sign, and span 0.34 eV (4% of ωB97M-V's).", "of_which_eV": {"zero-point": 0.01, "spin–orbit": 0.0}}, "the_ion's_relaxation_from_the_neutral's_structure_in_ωB97M-V_eV": -0.34, "the_orbital_that_is_emptied_in_ωB97M-V": {"percent_on": {"Mo 4d": 71, "Cl 3p": 26}, "rms_radius_Å": 1.6, "without_that_electron_it_is_a": "doublet"}}, "attachment": {"vertical_electron_affinity": {"eV": {"ωB97M-V": 1.49, "PBE0-D3(BJ)": 1.28, "r²SCAN-D4": 1.27, "B2GP-PLYP-D3(BJ)": 1.48}, "agreement": "They agree on its sign, and span 0.22 eV (15% of ωB97M-V's).", "of_which_eV": {"spin–orbit": 0.0}}, "adiabatic_electron_affinity": {"eV": {"ωB97M-V": 1.59, "PBE0-D3(BJ)": 1.36, "r²SCAN-D4": 1.36, "B2GP-PLYP-D3(BJ)": 1.55}, "agreement": "They agree on its sign, and span 0.23 eV (14% of ωB97M-V's).", "of_which_eV": {"zero-point": 0.03, "spin–orbit": 0.0}}, "anion's_vertical_detachment_energy": {"eV": {"ωB97M-V": 1.62, "PBE0-D3(BJ)": 1.4, "r²SCAN-D4": 1.38, "B2GP-PLYP-D3(BJ)": 1.62}, "agreement": "They agree on its sign, and span 0.24 eV (15% of ωB97M-V's).", "of_which_eV": {"spin–orbit": 0.0}}, "the_ion's_relaxation_from_the_neutral's_structure_in_ωB97M-V_eV": -0.07, "the_extra_electron's_orbital_in_the_relaxed_anion_in_ωB97M-V": {"percent_on": {"Mo 4d": 73, "Mo 5s": 24}, "rms_radius_Å": 1.6, "without_that_electron_it_is_a": "triplet"}}, "breaking": {"a_threshold_is": "The least energy that an electron has to bring, for two parts at rest in their lowest forms. An ion can appear later than that, since no barrier or rate of breaking is calculated, and attachment happens only at the molecule's resonances, which aren't calculated either. A negative threshold means that the step gives out energy. To break a bond into neutrals or an ion pair, an electron usually has to excite the molecule first, which can take several eV more than the energy given. Only the breaks that are listed were calculated, and another, such as one within a ligand or the loss of H2 or HX, may need less.", "breaks": [{"parts": [{"species": "MoCl2", "name": "molybdenum dichloride", "spins": {"MoCl2": "quintet", "MoCl2⁺": "quartet", "MoCl2⁻": "sextet"}, "in_ωB97M-V_eV": {"adiabatic ionisation energy": 8.69, "adiabatic electron affinity": 2.35}}, {"species": "NtBu", "name": "tert-butylnitrene", "spins": {"NtBu": "triplet", "NtBu⁺": "doublet", "NtBu⁻": "doublet"}, "in_ωB97M-V_eV": {"adiabatic ionisation energy, to NtBu⁺ (rearranged)": 6.0, "adiabatic electron affinity": 0.28}, "notes": ["NtBu⁺ has 1 stretched or broken C–C bond (2.60 Å) and 1 new C–N contact at a bonding distance (1.42 Å)."]}], "thresholds": [{"bond dissociation energy at 0 K": "Mo(NtBu)Cl2 → MoCl2 + NtBu", "eV": {"ωB97M-V": 4.78, "PBE0-D3(BJ)": 4.78, "r²SCAN-D4": 4.86, "B2GP-PLYP-D3(BJ)": 5.29}, "agreement": "They agree on its sign, and span 0.51 eV (11% of ωB97M-V's).", "of_which_eV": {"zero-point": -0.12, "spin–orbit": 0.0}}, {"dissociative ionisation": "e⁻ + Mo(NtBu)Cl2 → MoCl2⁺ + NtBu + 2 e⁻", "eV": {"ωB97M-V": 13.48, "PBE0-D3(BJ)": 13.42, "r²SCAN-D4": 13.38, "B2GP-PLYP-D3(BJ)": 13.85}, "agreement": "They agree on its sign, and span 0.47 eV (3% of ωB97M-V's).", "of_which_eV": {"zero-point": -0.1, "spin–orbit": -0.01}, "dissociation_energy_of_Mo(NtBu)Cl2⁺_into_these_in_ωB97M-V_eV": 5.5}, {"dissociative ionisation": "e⁻ + Mo(NtBu)Cl2 → MoCl2 + NtBu⁺ (rearranged) + 2 e⁻", "eV": {"ωB97M-V": 10.79, "PBE0-D3(BJ)": 10.71, "r²SCAN-D4": 10.76, "B2GP-PLYP-D3(BJ)": 11.3}, "agreement": "They agree on its sign, and span 0.59 eV (5% of ωB97M-V's).", "of_which_eV": {"zero-point": -0.12, "spin–orbit": 0.0}, "dissociation_energy_of_Mo(NtBu)Cl2⁺_into_these_in_ωB97M-V_eV": 2.81}, {"dissociative attachment": "e⁻ + Mo(NtBu)Cl2 → MoCl2⁻ + NtBu", "eV": {"ωB97M-V": 2.43, "PBE0-D3(BJ)": 2.4, "r²SCAN-D4": 2.52, "B2GP-PLYP-D3(BJ)": 2.93}, "agreement": "They agree on its sign, and span 0.53 eV (22% of ωB97M-V's).", "of_which_eV": {"zero-point": -0.13, "spin–orbit": 0.01}, "dissociation_energy_of_Mo(NtBu)Cl2⁻_into_these_in_ωB97M-V_eV": 4.02}, {"dissociative attachment": "e⁻ + Mo(NtBu)Cl2 → MoCl2 + NtBu⁻", "eV": {"ωB97M-V": 4.51, "PBE0-D3(BJ)": 4.58, "r²SCAN-D4": 4.57, "B2GP-PLYP-D3(BJ)": 5.05}, "agreement": "They agree on its sign, and span 0.54 eV (12% of ωB97M-V's).", "of_which_eV": {"zero-point": -0.2, "spin–orbit": 0.0}, "dissociation_energy_of_Mo(NtBu)Cl2⁻_into_these_in_ωB97M-V_eV": 6.1}, {"ion pair": "e⁻ + Mo(NtBu)Cl2 → MoCl2⁻ + NtBu⁺ (rearranged) + e⁻", "eV": {"ωB97M-V": 8.43, "PBE0-D3(BJ)": 8.33, "r²SCAN-D4": 8.42, "B2GP-PLYP-D3(BJ)": 8.93}, "agreement": "They agree on its sign, and span 0.60 eV (7% of ωB97M-V's).", "of_which_eV": {"zero-point": -0.13, "spin–orbit": 0.01}}]}, {"parts": [{"species": "Mo(NtBu)Cl", "name": "(tert-butylimido)chloromolybdenum", "spins": {"Mo(NtBu)Cl": "quartet", "Mo(NtBu)Cl⁺": "triplet", "Mo(NtBu)Cl⁻": "triplet"}, "in_ωB97M-V_eV": {"adiabatic ionisation energy": 7.33, "adiabatic electron affinity": 1.38}}, {"species": "Cl", "name": "chlorine atom", "spins": {"Cl": "doublet", "Cl⁺": "triplet", "Cl⁻": "singlet"}, "in_ωB97M-V_eV": {"adiabatic ionisation energy": 12.99, "adiabatic electron affinity": 3.59}}], "thresholds": [{"bond dissociation energy at 0 K": "Mo(NtBu)Cl2 → Mo(NtBu)Cl + Cl", "eV": {"ωB97M-V": 4.24, "PBE0-D3(BJ)": 4.19, "r²SCAN-D4": 4.26, "B2GP-PLYP-D3(BJ)": 4.3}, "agreement": "They agree on its sign, and span 0.11 eV (3% of ωB97M-V's).", "of_which_eV": {"zero-point": -0.04, "spin–orbit": -0.04}}, {"dissociative ionisation": "e⁻ + Mo(NtBu)Cl2 → Mo(NtBu)Cl⁺ + Cl + 2 e⁻", "eV": {"ωB97M-V": 11.56, "PBE0-D3(BJ)": 11.51, "r²SCAN-D4": 11.55, "B2GP-PLYP-D3(BJ)": 11.62}, "agreement": "They agree on its sign, and span 0.11 eV (1% of ωB97M-V's).", "of_which_eV": {"zero-point": -0.03, "spin–orbit": -0.03}, "dissociation_energy_of_Mo(NtBu)Cl2⁺_into_these_in_ωB97M-V_eV": 3.59}, {"dissociative ionisation": "e⁻ + Mo(NtBu)Cl2 → Mo(NtBu)Cl + Cl⁺ + 2 e⁻", "eV": {"ωB97M-V": 17.22, "PBE0-D3(BJ)": 17.17, "r²SCAN-D4": 17.29, "B2GP-PLYP-D3(BJ)": 17.19}, "agreement": "They agree on its sign, and span 0.12 eV (1% of ωB97M-V's).", "of_which_eV": {"zero-point": -0.04, "spin–orbit": -0.01}, "dissociation_energy_of_Mo(NtBu)Cl2⁺_into_these_in_ωB97M-V_eV": 9.25}, {"dissociative attachment": "e⁻ + Mo(NtBu)Cl2 → Mo(NtBu)Cl⁻ + Cl", "eV": {"ωB97M-V": 2.86, "PBE0-D3(BJ)": 3.19, "r²SCAN-D4": 3.37, "B2GP-PLYP-D3(BJ)": 2.97}, "agreement": "They agree on its sign, and span 0.51 eV (18% of ωB97M-V's).", "of_which_eV": {"zero-point": -0.06, "spin–orbit": -0.04}, "dissociation_energy_of_Mo(NtBu)Cl2⁻_into_these_in_ωB97M-V_eV": 4.45}, {"dissociative attachment": "e⁻ + Mo(NtBu)Cl2 → Mo(NtBu)Cl + Cl⁻", "eV": {"ωB97M-V": 0.65, "PBE0-D3(BJ)": 0.67, "r²SCAN-D4": 0.69, "B2GP-PLYP-D3(BJ)": 0.79}, "agreement": "They agree on its sign, and span 0.14 eV (22% of ωB97M-V's).", "of_which_eV": {"zero-point": -0.04, "spin–orbit": 0.0}, "dissociation_energy_of_Mo(NtBu)Cl2⁻_into_these_in_ωB97M-V_eV": 2.24}, {"ion pair": "e⁻ + Mo(NtBu)Cl2 → Mo(NtBu)Cl⁺ + Cl⁻ + e⁻", "eV": {"ωB97M-V": 7.98, "PBE0-D3(BJ)": 7.99, "r²SCAN-D4": 7.98, "B2GP-PLYP-D3(BJ)": 8.11}, "agreement": "They agree on its sign, and span 0.13 eV (2% of ωB97M-V's).", "of_which_eV": {"zero-point": -0.03, "spin–orbit": 0.01}}]}], "notes": ["In ωB97M-V the lowest dissociative ionisation here is e⁻ + Mo(NtBu)Cl2 → MoCl2 + NtBu⁺ (rearranged) + 2 e⁻, at 10.79 eV. It's the lowest in the other methods too.", "Of the thresholds given, the lowest whose ion keeps its own bonds is e⁻ + Mo(NtBu)Cl2 → Mo(NtBu)Cl⁺ + Cl + 2 e⁻, at 11.56 eV.", "In ωB97M-V the lowest dissociative attachment here is e⁻ + Mo(NtBu)Cl2 → Mo(NtBu)Cl + Cl⁻, at 0.65 eV. It's the lowest in the other methods too."]}, "structures": [{"species": "Mo(NtBu)Cl2", "spin": "triplet", "⟨S²⟩_in_ωB97M-V": 2.03, "spins_relaxed": ["singlet", "triplet"], "electronic_energies_of_other_low_spins_over_this_one_eV": {"singlet": {"ωB97M-V": 0.25, "PBE0-D3(BJ)": 0.29, "r²SCAN-D4": 0.19, "B2GP-PLYP-D3(BJ)": 0.13, "note": "This is a mixture of spins (⟨S²⟩ is 0.83 in ωB97M-V), so the pure singlet's gap may differ much. It's probably about twice as large."}}, "starts_relaxed": {"by the learned potential": 66, "by DFT": 2}, "in_ωB97X-D3(BJ)": {"parts": [{"part": "Mo", "count": 1, "Hirshfeld_charge_e": 0.6, "Hirshfeld_spin": 1.92}, {"part": "NtBu", "count": 1, "distances_Å": {"Mo–N": 1.68}, "Hirshfeld_charge_e": -0.06, "Hirshfeld_spin": -0.11}, {"part": "Cl", "count": 2, "distances_Å": {"Mo–Cl": 2.291}, "Hirshfeld_charge_e": -0.27, "Hirshfeld_spin": 0.09}], "angles_degrees": {"Cl–Mo–Cl": [128], "Cl–Mo–N": [116]}, "zero_point_energy_eV": 3.528, "atoms_Å": "Mo 0.000 0.000 0.000; C 3.163 0.912 -2.077; C 2.192 -0.266 -2.221; C 2.907 -1.602 -1.985; C 1.492 -0.248 -3.585; N 1.177 -0.135 -1.192; H 3.630 0.907 -1.080; H 3.955 0.842 -2.838; H 2.634 1.867 -2.210; H 2.196 -2.439 -2.053; H 3.376 -1.620 -0.990; H 3.690 -1.746 -2.745; H 0.951 0.700 -3.729; H 0.770 -1.074 -3.660; H 2.234 -0.353 -4.392; Cl -2.120 -0.602 -0.626; Cl 0.719 0.755 2.041"}}, {"species": "Mo(NtBu)Cl2⁺", "spin": "doublet", "⟨S²⟩_in_ωB97M-V": 0.76, "spins_relaxed": ["doublet", "quartet"], "starts_relaxed": {"by the learned potential": 30, "by DFT": 4}, "in_ωB97X-D3(BJ)": {"parts": [{"part": "Mo", "count": 1, "Hirshfeld_charge_e": 0.87, "Hirshfeld_spin": 0.98}, {"part": "NtBu", "count": 1, "distances_Å": {"Mo–N": 1.652}, "Hirshfeld_charge_e": 0.22, "Hirshfeld_spin": -0.07}, {"part": "Cl", "count": 2, "distances_Å": {"Mo–Cl": 2.195}, "Hirshfeld_charge_e": -0.04, "Hirshfeld_spin": 0.05}], "angles_degrees": {"Cl–Mo–Cl": [120], "Cl–Mo–N": [107]}, "zero_point_energy_eV": 3.543, "atoms_Å": "Mo 0.000 0.000 0.000; C 3.001 1.123 -2.018; C 2.122 -0.106 -2.274; C 2.920 -1.414 -2.219; C 1.299 0.019 -3.561; N 1.158 -0.164 -1.168; H 3.541 1.035 -1.064; H 3.741 1.199 -2.828; H 2.401 2.045 -2.011; H 2.266 -2.287 -2.356; H 3.464 -1.510 -1.268; H 3.656 -1.405 -3.037; H 0.695 0.938 -3.558; H 0.637 -0.849 -3.696; H 1.990 0.063 -4.415; Cl -1.937 0.012 -1.032; Cl 0.593 1.718 1.231"}}, {"species": "Mo(NtBu)Cl2⁻", "spin": "doublet", "⟨S²⟩_in_ωB97M-V": 0.76, "spins_relaxed": ["doublet", "quartet"], "electronic_energies_of_other_low_spins_over_this_one_eV": {"quartet": {"ωB97M-V": 0.07, "PBE0-D3(BJ)": -0.05, "r²SCAN-D4": -0.02, "B2GP-PLYP-D3(BJ)": 0.21}}, "starts_relaxed": {"by the learned potential": 52, "by DFT": 5}, "in_ωB97X-D3(BJ)": {"parts": [{"part": "Mo", "count": 1, "Hirshfeld_charge_e": 0.17, "Hirshfeld_spin": 0.93}, {"part": "NtBu", "count": 1, "distances_Å": {"Mo–N": 1.702}, "Hirshfeld_charge_e": -0.38, "Hirshfeld_spin": -0.04}, {"part": "Cl", "count": 2, "distances_Å": {"Mo–Cl": 2.343}, "Hirshfeld_charge_e": -0.4, "Hirshfeld_spin": 0.06}], "angles_degrees": {"Cl–Mo–Cl": [126], "Cl–Mo–N": [117]}, "zero_point_energy_eV": 3.5, "atoms_Å": "Mo 0.000 0.000 0.000; C 3.207 0.876 -2.064; C 2.190 -0.262 -2.233; C 2.885 -1.624 -2.083; C 1.503 -0.164 -3.604; N 1.190 -0.142 -1.209; H 3.674 0.817 -1.069; H 3.997 0.824 -2.835; H 2.696 1.849 -2.140; H 2.145 -2.434 -2.176; H 3.346 -1.701 -1.087; H 3.665 -1.759 -2.853; H 0.977 0.800 -3.690; H 0.755 -0.966 -3.708; H 2.237 -0.248 -4.425; Cl -2.072 -1.003 -0.437; Cl 0.593 1.179 1.937"}}], "notes_on_the_results": {"doubts": ["The methods disagree on the spin of Mo(NtBu)Cl2⁻: the quartet is lower in PBE0-D3(BJ) and r²SCAN-D4, by up to 0.05 eV. The relaxed Mo(NtBu)Cl2⁻ is taken as the doublet in every method.", "In the reference determinant of B2GP-PLYP-D3(BJ), Mo(NtBu)Cl⁺ is a mixture of spins (⟨S²⟩ is 2.28, against 2.00 for a pure triplet), which makes B2GP-PLYP-D3(BJ) less sure.", "In the reference determinant of B2GP-PLYP-D3(BJ), Mo(NtBu)Cl⁻ is a mixture of spins (⟨S²⟩ is 2.17, against 2.00 for a pure triplet), which makes B2GP-PLYP-D3(BJ) less sure.", "In the reference determinant of B2GP-PLYP-D3(BJ), Mo(NtBu)Cl2⁺ at the neutral's structure is a mixture of spins (⟨S²⟩ is 0.96, against 0.75 for a pure doublet), which makes B2GP-PLYP-D3(BJ) less sure.", "In the reference determinant of B2GP-PLYP-D3(BJ), Mo(NtBu)Cl2 at the anion's structure is a mixture of spins (⟨S²⟩ is 2.20, against 2.00 for a pure triplet), which makes B2GP-PLYP-D3(BJ) less sure."]}, "run_times": ["search over shapes, conformers and spins, with the learned potential OrbMol-v2, 3 runs (14 to 17 atoms): 24 to 77 s each on 4 vCPUs (AMD EPYC).", "ωB97X-D3(BJ) relaxations of a neutral species, with its vibrations, and its single points in four functionals and with spin–orbit coupling, and its ions at that structure, its Hartree–Fock orbitals and its dipole in small fields, in PySCF, 2 runs (16 to 17 atoms): 1,756 to 2,321 s each on 8 vCPUs (AMD EPYC, Intel Xeon).", "search over the ions' shapes, conformers and spins, with the learned potential OrbMol-v2, 4 runs (3 to 17 atoms): 19 to 147 s each on 4 vCPUs (AMD EPYC).", "ωB97X-D3(BJ) relaxations of a cation, with its vibrations, and its single points in four functionals and with spin–orbit coupling, in PySCF, 2 runs (16 to 17 atoms): 1,390 to 1,693 s each on 8 vCPUs (AMD EPYC).", "ωB97X-D3(BJ) relaxations of an anion, with its vibrations, and its single points in four functionals and with spin–orbit coupling, in PySCF, 2 runs (16 to 17 atoms): 1,118 to 3,327 s each on 8 vCPUs (AMD EPYC, Intel Xeon).", "ωB97X-D3(BJ) relaxations of a neutral species, with its vibrations, and its single points in four functionals and with spin–orbit coupling, and its ions at that structure, its Hartree–Fock orbitals and its dipole in small fields, in PySCF, 3 runs (1 to 14 atoms): 20 to 732 s each on 4 vCPUs (AMD EPYC).", "ωB97X-D3(BJ) relaxations of a cation, with its vibrations, and its single points in four functionals and with spin–orbit coupling, in PySCF, 3 runs (1 to 14 atoms): 14 to 588 s each on 4 vCPUs (AMD EPYC, Intel Xeon).", "ωB97X-D3(BJ) relaxations of an anion, with its vibrations, and its single points in four functionals and with spin–orbit coupling, in PySCF, 3 runs (1 to 14 atoms): 13 to 656 s each on 4 vCPUs (AMD EPYC, Intel Xeon)."]}